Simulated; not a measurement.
{"formula": "BeCdGe2P4", "space_group": "I-4", "property": "surface energy and band edges", "of": {"face": "(1 0 0)", "termination": "half a plane of P, with P at 0.12 Å beneath it as cut"}, "method": {"name": "r²SCAN on a slab, with HSE06 for the band edges that are marked so", "program": "dft", "known_error": "In our tests on ten faces, ionisation energies were on average 0.4 eV off in HSE06 and 0.8 in r²SCAN, and up to 1.1 and 1.7 too low (MgO), and seven faces' affinities 0.3 and 0.4 eV off on average, and up to 0.9 and 1.2; the surface energy is untested."}, "notes": ["The cut leaves half of one plane on each side, and a face that ends in a whole plane can have very different values.", "The cut breaks 6.8 Cd–P (2.50 Å), 3.4 Be–P (2.22 Å) and 3.4 Ge–P (2.36 Å) bonds per nm², for the two new faces together.", "The slab is bare and stoichiometric. A learned potential (PET-OMat) chose its cut and starting positions, from which r²SCAN relaxed it, with its middle held. A reconstruction may have been missed.", "The remaining notes are on the crystal's structure and ground state.", "The gap in r²SCAN is typically 20 to 30% too narrow, by our tests."], "caution": "Some of these results are doubtful; see the notes after them.", "values": {"surface_energy_J_per_m2": 0.74, "ionisation_energy_eV": 5.3, "electron_affinity_eV": 4.05, "ionisation_energy_hse06_eV": 5.53, "electron_affinity_hse06_eV": 3.82, "gap_at_face_eV": 1.25, "tensile_surface_stress_averaged_over_directions_N_per_m": 1.3, "outer_atoms_move_out_from_slab_middle_A": {"P": -0.09}}, "structure": {"cell": {"a": 5.444, "c": 10.735}, "sites": [["Be", "2a", 0, 0, 0], ["Cd", "2c", 0, 0.5, 0.25], ["Ge", "2b", 0, 0, 0.5], ["Ge", "2d", 0, 0.5, 0.75], ["P", "8g", 0.2247, 0.2538, 0.8854]], "relaxed_in": "r²SCAN", "starting_structure": "a calculated one from the Open Quantum Materials Database", "slab": {"atoms": 48, "thickness_A": 16.3, "surface_cell": {"a": 5.44, "b": 10.74, "gamma": 90.0}}}, "ground_state": {"method": "r²SCAN", "program": "dft", "energy_above_hull_meV_per_atom": 44, "magnetic_order": "none"}, "notes_on_the_results": {"notes": ["Relaxing forms new P–P bonds of 2.26 Å.", "It moves P atoms by up to 1.0 Å, so the values are of a face that has rearranged, and may no longer end as it was cut."]}, "run_times": {"this_property": ["The learned potential PET-OMat, first guess at the structure, which DFT may not use (8 atoms): 13 s on 4 vCPUs (AMD EPYC).", "The learned potential PET-OMat, screening and relaxations of candidate slabs, 3 runs (at most 128 atoms): from 89 s (1 face) to 6.0 min (14 faces) on 16 vCPUs (AMD EPYC), summing to 9.8 min.", "r²SCAN relaxation in a fixed cell (32 atoms, 6 k-points, cell with vacuum, 5 steps): 48 s on 4 vCPUs (AMD EPYC 9R45).", "r²SCAN relaxation in a fixed cell (48 atoms, 6 k-points, cell with vacuum, 5 steps): 32 s on 16 vCPUs (AMD EPYC).", "r²SCAN relaxation in a fixed cell (48 atoms, 6 k-points, cell with vacuum, 8 steps): 8 s on one H100 GPU.", "r²SCAN single point, 6 runs: from 17 s (16 atoms, 40 k-points) to 85 s (48 atoms, 8 k-points, cell with vacuum) on 4 vCPUs, summing to 4.9 min.", "r²SCAN single point (48 atoms, 18 k-points, cell with vacuum): 4 s on one H100 GPU.", "r²SCAN single point with band energies, 2 runs: 11 s (8 atoms, 4×4×4 k-mesh, bands at 1 k-point) and 2.9 min (48 atoms, 8 k-points, bands at 18 k-points, cell with vacuum) on 4 vCPUs.", "HSE06 single point with band energies (8 atoms, 5×5×5 k-mesh, bands at 4 k-points): 32 s on 16 vCPUs (AMD EPYC).", "r²SCAN single point with band energies (8 atoms, 5×5×5 k-mesh, bands at 1 k-point): 7 s on 4 vCPUs (AMD EPYC).", "r²SCAN single point with band energies, 2 runs (64 atoms, 18 k-points, bands at 22 k-points, cell with vacuum): 2.0 to 2.5 min each on 16 vCPUs (AMD EPYC).", "r²SCAN single point, 4 runs: from 9 s (8 atoms, 80 k-points) to 23 s (32 atoms, 6 k-points, cell with vacuum) on 4 vCPUs (AMD EPYC), summing to 57 s.", "r²SCAN single point, 18 runs: from 17 s (32 atoms, 16 k-points, cell with vacuum) to 4.5 min (80 atoms, 54 k-points, cell with vacuum) on 16 vCPUs (AMD EPYC), summing to 20 min.", "HSE06 single point, 4 runs (cell with vacuum): from 73 s (32 atoms, 6 k-points) to 3.4 min (48 atoms, 8 k-points) on 16 vCPUs (AMD EPYC), summing to 8.5 min.", "r²SCAN relaxation in a fixed cell, 6 runs (cell with vacuum): from 35 s (48 atoms, 6 k-points, 8 steps) to 4.0 min (80 atoms, 24 k-points, 8 steps) on 16 vCPUs (AMD EPYC), summing to 11 min.", "Together these used 15 vCPU-hours and 12 s of an H100.", "These runs were for 6 cuts of its faces together."]}}